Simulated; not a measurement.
{"step": "Ru(chd)(CO)3* → Ru(chd)(CO)2* + CO*", "covered_by": "NH*, 10 in the cell, or 5.9 a nm²", "abbreviations": {"chd": "1,3-cyclohexadiene, C6H8"}, "face": "Ru(10-15)", "about": "Part of a network of reactions for the thermal atomic layer deposition of Ru on itself. The slab was cut from the crystal at rev-vdW-DF2's lattice (a = 2.711, c = 4.276 Å), and is 7.2 Å thick, with its lowest 50% of atoms held. It has narrow (0001) terraces, between steps of both close-packed sorts. In rev-vdW-DF2's tests of this slab with Cl, CO and an adatom, a finer k-mesh than the energies' moved an energy of adsorption by up to 0.01 eV (0.6%), a wider cell (where the site was the same) by 0.01 eV (0.6%), and more held layers by 0.13 eV (7.0%), where the percentages are of those energies' mean size.", "method": "Plane-wave PAW DFT in our DFT code. rev-vdW-DF2 made the structures and vibrations, from starts that learned potentials proposed, and r²SCAN+rVV10, optB88-vdW and RPBE are single points on those structures. optB88-vdW is close kin to rev-vdW-DF2, so their agreement shows little. RPBE has no dispersion, so it binds large fragments too weakly, to the slab and to each other. A star marks what is adsorbed. Energies are electronic, with no zero-point energy unless they say so. PET-MAD ran with D3 dispersion. The slab is Ru100, with its lowest 50 atoms held, in a cell of 1.69 nm² by 27.5 Å, with a dipole correction. Its k-mesh is 2×2 shifted for structures and 2×2 shifted for energies, which are extrapolated from a Gaussian smearing of 0.2 eV. Each energy had a search for lower electronic states. rev-vdW-DF2's also tested for a magnet, and the other methods have spin only where it found one. In a bond or a structure the slab's atoms are marked (s) and the layer's (l), and z is from the slab's highest atom under the layer alone. Atoms count as bonded within 1.22 times the sum of their covalent radii plus 0.1 Å, and hollows of different stacking aren't told apart. Wavenumbers are with the slab held still, so by the reduced mass the stretch of a bond to one of its atoms is too low, by up to about half where that atom is much the lighter. The layer is held still too, so the stretch of a heavy atom's bond to one of its light atoms can be several times too low. The layer's copies are spectators, and whatever the equation names is added to them. Every structure has that same count, which stay whole on the slab but are arranged anew, and its energy is taken against the layer alone, as its own search arranged it, which needn't be the lowest way. What is added can squeeze the spectators into the rest of a small cell, which can cost more than on a wide face at this coverage. Only a metal atom that is added, bare or in a complex, may bond to spectators, and not if one of its ligands is their like. Any other bond to one counts as another species, and so as another step. Whether such a layer would form, or last at a process's temperature, isn't tested here. Each reactant and product is at its lowest found, in a cell of its own with the whole layer. But Ru(chd)(CO)3* was sought by landing the free molecule, so a lower form may lie behind a barrier. A path may pass through such a form, and the values still count from the given one.", "the_layer_alone_in_rev-vdW-DF2": {"copies_by_their_bonds": {"N to 3 Ru": 8, "N to 4 Ru": 2}}, "search": "The learned potential PET-MAD began 18 scans and 40 guesses with the bonds half made, tried tops in 64 further arrangements of the spectators, and refined the lowest. A further search put DFT's top on the clean face among the spectators. DFT tried only the lowest few paths, and a lower one may exist. Moves between sites, of the spectators too, are taken to be faster than the step.", "known_errors": ["Against 15 barriers of small molecules on Ru, Rh, Ir and NiAl, derived from measurements (three are those of functionals that match molecular beams, one of them RPBE), the mean absolute error was 0.41 eV (46% of the mean size) in rev-vdW-DF2, 0.50 (55%) in r²SCAN+rVV10, 0.35 (39%) in optB88-vdW and 0.16 (18%) in RPBE. On average rev-vdW-DF2 put the 7 from the gas 0.56 eV (77%) too low, the 5 splittings on the surface 0.29 eV (31%) too low and the 3 recombinations 0.28 eV (22%) too high. In rev-vdW-DF2, 29 differences between them of over 0.2 eV (0.87 on average) were 58% off, and 86% had the right sign. So rev-vdW-DF2 missed our pass mark (0.2 eV and 25%, with differences under 50% off and 85% right in sign). RPBE met it. Trends between faces are barely tested. No measured case had a halogen, a precursor or a large ligand, or was on Mo or a silicide.", "In all 26 whole reactions that were checked against tabulated enthalpies (of metal halides, carbonyls and RuO₄), all four methods put the way from the gaseous precursor to the film too far uphill, by a mean 1.6 to 1.9 eV a molecule (47% to 57% of the mean size). Their spread doesn't show this error, and how it's shared among the steps is unknown.", "That check is of clean faces. Among spectators only two values were checked, water's binding among O on Ru and CO's barrier to burning among O on Rh (with 0.44 of a layer, against the measured 0.5), and the mean absolute error was 0.18 eV (20% of the mean size) in rev-vdW-DF2, 0.33 (37%) in r²SCAN+rVV10, 0.18 (21%) in optB88-vdW and 0.27 (30%) in RPBE. These are too few for a pass.", "A lower arrangement may exist. A fragment that is no step's reactant has seldom had such a start.", "Of 161 random states and tops on covered faces, a search twice as long from another seed found one lower by over 0.1 eV for 29 (18%), by 1.12 eV at most, and only a higher one for 25. It found one for 1 of the 2 that had none.", "In 14 random cases with no spin in the narrower cells, VASP's r²SCAN+rVV10 gave the saddles' heights over their two ends within 0.008 eV of this program's on average (1.0% of their mean size), and 0.04 eV at worst."], "outcome": "The top is a saddle that was converged on DFT's forces, with a negative curvature along its mode. DFT relaxations from its two sides gave the structures before and after it. Those could stop at 0.05 eV/Å, so either may be a shelf and no true minimum.", "top_above_the_reactants_eV": {"covered": {"r²SCAN+rVV10": 0.19, "optB88-vdW": 0.22, "RPBE": 0.21}}, "top_above_the_free_molecule_eV": {"covered": {"r²SCAN+rVV10": -3.02, "RPBE": -0.19, "signs": "agree"}}, "entrance": "PET-MAD pressed the molecule through the layer onto the slab and lifted it off in several ways, and DFT relaxed only the highest point of the lowest one or two, with the height of its centre held and springs that keep its bonds from stretching far, which can raise it. A point whose layer then moved by over 0.8 Å is passed over, so the easiest way in may be lower. It lay 3.3 Å from the slab, and at -0.43 eV against the free molecule in rev-vdW-DF2. So no clear barrier over the gas was seen, but the potential may hide one further in.", "rates": {"about": "By transition-state theory, at kT/h over the highest in free energy of the top and the two sides, with no tunnelling, diffusion or count of equivalent paths. Where two fragments meet, a constant is per site, and is to be multiplied by both coverages. The adsorbate's atoms vibrate harmonically on a rigid slab, with imaginary modes and those under 50 cm⁻¹ raised to that, which understates the entropy of what is loosely bound. They leave out the layer's own vibrations and the entropy of its arrangements. The products apart have no energy here, so no rise to them is counted.", "°C": [200, 300, 400], "forward": {"rev-vdW-DF2_zero_point_change_to_the_top_eV": -0.04, "rev-vdW-DF2_prefactor_over_the_top_at_300_°C_per_s": "1.6e+13", "log10_rate_constant_per_s": {"rev-vdW-DF2": [11.4, 11.8, 12.0], "r²SCAN+rVV10": [11.5, 11.9, 12.1], "optB88-vdW": [11.2, 11.6, 11.9], "RPBE": [11.4, 11.7, 12.0], "range": [0.3, 0.3, 0.2], "range_without_RPBE": [0.3, 0.3, 0.2]}}, "from_the_gas": {"about": "Of an ideal gas that is trapped at every collision, and then either leaves or takes this step, on 15 sites a nm². It assumes a free way to where the path begins, which may be a ready hole in the layer, so the real chance may be orders of magnitude lower.", "collisions_per_site_and_s_at_10_Pa": [5000.0, 4500.0, 4200.0], "log10_chance_per_collision_if_the_way_in_is_free": {"rev-vdW-DF2": [0.0, 0.0, 0.0], "r²SCAN+rVV10": [0.0, 0.0, 0.0], "optB88-vdW": [0.0, 0.0, 0.0], "RPBE": [-4.5, -4.9, -5.0], "range": [4.5, 4.9, 5.0], "range_without_RPBE": [0.0, 0.0, 0.0]}}}, "in_rev-vdW-DF2": {"apart": {"Ru(chd)(CO)3*": "Ru to 2 Ru; C to 1 Ru (×2); O to 1 Ru (×2); C to 3 Ru"}, "along_the_path": {"before": {"eV_against_the_top_on_the_structures_mesh": -0.2, "parting_Ru1–C20_Å": 2.08, "bonded": "Ru to 2 Ru; C to 1 Ru (×2); O to 1 Ru (×2); C to 3 Ru"}, "top": {"eV_against_the_top_on_the_structures_mesh": 0.0, "parting_Ru1–C20_Å": 2.89, "bonded": "Ru to 2 Ru; C to 1 Ru; O to 1 Ru (×2); C to 3 Ru; C to 2 Ru"}, "after": {"eV_against_the_top_on_the_structures_mesh": 0.0, "parting_Ru1–C20_Å": 2.99, "bonded": "Ru to 2 Ru; C to 1 Ru; O to 1 Ru (×2); C to 3 Ru; C to 2 Ru"}}, "at_the_top": {"bonds_to_the_slab_Å": {"Ru1–Ru(s)": [2.66, 2.69], "C16–Ru(s)": [1.99], "O17–Ru(s)": [2.34], "C18–Ru(s)": [2.18, 2.27, 2.31], "O19–Ru(s)": [2.3], "C20–Ru(s)": [1.94, 2.28]}, "own_bonds_Å": {"Ru1–C2": 2.15, "Ru1–C4": 2.21, "C2–C4": 1.43, "Ru1–C6": 2.32, "C4–C6": 1.41, "C6–C8": 1.51, "C8–C11": 1.54, "Ru1–C14": 2.17, "C2–C14": 1.43, "C11–C14": 1.51, "Ru1–C16": 2.0, "C16–O17": 1.22, "Ru1–C18": 1.97, "C18–O19": 1.25, "C20–O21": 1.19}, "bader_charge_e": -1.23, "bader_charges_e": {"Ru1": 0.61, "C2": -0.12, "C4": -0.1, "C6": -0.11, "C8": 0.06, "C11": 0.06, "C14": -0.07, "C16": 0.59, "O17": -1.14, "C18": 0.42, "O19": -1.12, "C20": 0.67, "O21": -1.14}, "work_function_eV": {"the_layer_alone": 3.76, "with_it": 3.79}, "wavenumbers_cm-1": "37i 47 49 61 89 98 116 124 136 155 171 185 215 239 259 279 329 372 376 381 388 402 418 453 472 521 535 551 584 769 795 809 830 868 888 910 964 989 1004 1053 1107 1132 1169 1217 1255 1303 1322 1390 1403 1418 1432 1455 1468 1538 1733 2891 2910 2966 2987 3043 3061 3077 3091", "to_the_nearest_spectators_Å": ["O19–H(l) 2.17", "O21–H(l) 2.58", "O17–N(l) 3.18"], "structure_Å": "Ru1 0.00 0.00 2.26; C2 -0.08 -0.98 4.17; H3 -0.57 -1.95 4.25; C4 -0.81 0.25 4.30; H5 -1.90 0.23 4.39; C6 -0.13 1.45 4.06; H7 -0.73 2.36 3.95; C8 1.33 1.63 4.43; H9 1.38 2.09 5.44; H10 1.79 2.36 3.75; C11 2.11 0.31 4.40; H12 2.40 0.00 5.43; H13 3.05 0.43 3.84; C14 1.30 -0.81 3.79; H15 1.85 -1.71 3.51; C16 -0.46 -1.61 1.18; O17 -1.41 -2.38 1.20; C18 1.50 0.76 1.24; O19 2.58 1.34 1.43; C20 -1.79 2.03 1.24; O21 -2.64 2.01 2.07; Ru(s) -0.34 1.51 0.06; Ru(s) 0.98 -0.94 -0.03; Ru(s) -2.18 -2.67 -0.99; Ru(s) 2.24 1.30 -0.84; Ru(s) -1.62 3.88 -0.07; H(l) 4.38 2.44 0.89; H(l) -5.18 2.03 1.62; N(l) -1.76 -5.49 0.69"}}, "notes": ["Ru(chd)(CO)3* is bound differently on the clean face (Ru to 3 Ru; C to 1 Ru (×2); C to 2 Ru (×2); O to 1 Ru (×2)), so the two faces' values are of unlike states."], "doubts": ["Some of these results are doubtful; see the notes after them."], "notes_on_the_results": {"doubts": ["In rev-vdW-DF2 2 of 5 starts of Ru(chd)(CO)3* didn't stay as they were. The lowest of those became Ru(chd)(CO)2* + CO*, 0.09 eV below the given state, which may be short-lived.", "In rev-vdW-DF2 1 of 5 starts of Ru(chd)(CO)3* on the clean face didn't stay as they were. The lowest of those became Ru(chd)(CO)2* + CO*, 0.67 eV below the given state, which may be short-lived.", "On PET-MAD 11 of 64 starts of Ru(chd)(CO)3* on the clean face broke up, so it may split as it lands. Its state is only the lowest that stayed whole."]}, "run_times": ["a search for a fragment's layers with the learned potential PET-MAD (170 atoms): 4,888 s on 16 vCPUs (AMD EPYC).", "anneals by molecular dynamics, and relaxations with a learned potential, and not DFT (120 atoms): 128 s on one shared H100.", "relaxations with a learned potential, and not DFT (120 atoms): 1 s on one shared H100.", "rev-vdW-DF2 relaxation of a slab in our DFT code, 5 runs (120 atoms): 234 to 548 s each on 16 vCPUs (AMD EPYC, Intel Xeon).", "rev-vdW-DF2 single point on a slab in our DFT code, with a search for lower electronic states, 4 runs (120 to 141 atoms): 82 to 778 s each on 16 vCPUs (AMD EPYC).", "a search for a fragment's poses with the learned potential PET-MAD (121 atoms): 1,047 s on 16 vCPUs (AMD EPYC).", "a search for a step's saddles with the learned potential PET-MAD, 3 runs (121 to 141 atoms): 1,523 to 2,922 s each on 16 vCPUs (AMD EPYC, Intel Xeon).", "a search for a fragment's poses among spectators with the learned potential PET-MAD (141 atoms): 1,335 s on 16 vCPUs (AMD EPYC).", "rev-vdW-DF2 search for a saddle and its ends in our DFT code, with the learned potential PET-MAD choosing the steps, 2 runs (141 atoms): 684 to 2,833 s each on 16 vCPUs (AMD EPYC).", "r²SCAN+rVV10 single point on a slab in our DFT code, with a search for lower electronic states, 2 runs (120 to 141 atoms): 334 to 398 s each on 16 vCPUs (AMD EPYC).", "optB88-vdW single point on a slab in our DFT code, with a search for lower electronic states, 2 runs (120 to 141 atoms): 61 to 92 s each on 16 vCPUs (AMD EPYC).", "RPBE single point on a slab in our DFT code, with a search for lower electronic states, 2 runs (120 to 141 atoms): 89 to 97 s each on 16 vCPUs (AMD EPYC).", "rev-vdW-DF2 force constants of an adsorbate by finite differences in our DFT code, 4 runs (141 atoms): 1,275 to 4,972 s each on 16 vCPUs (AMD EPYC, Intel Xeon)."]}